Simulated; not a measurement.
{"formula": "WO(AsO4)", "space_group": "C2/c", "property": "magnetic ordering temperature, exchange couplings and magnons", "method": {"name": "r²SCAN+U (U = 3 eV on W) fit to collinear orders' energies, with a classical Monte Carlo", "program": "The DFT code and UppASD 6.0.2", "known_error": "On oxides and fluorides with a U it was mostly too low, and came within a quarter of the measured ordering temperature for 7 of 9 in our first test but only 1 of 11 in a second, where it gave 0.1 to 2 times the measured one, and it was far too high for a ferromagnetic iodide."}, "notes": ["These values belong to the calculated collinear order, which may well not be the real one, and another order would have others.", "The couplings are from the energies of collinear orders, with the relaxed crystal held. 19 runs were made, in cells of up to 28 atoms. The k-meshes have 27 to 45 points.", "The model leaves out anisotropy, which can hold a collinear order against a small gain.", "The Curie–Weiss temperature is much rougher than an ordering temperature, and can have the wrong sign where couplings compete.", "A coupling's neighbours are the number of such pairs that an atom of its first site has, on average.", "With the same couplings, quantum spins S would have mean-field and Curie–Weiss temperatures (S + 1)/S times as large as these classical ones.", "With a U the couplings and magnons may still be too strong. Classical spins order too low, which can hide that in the temperature.", "The values leave out spin–orbit coupling.", "The remaining notes are on the crystal's structure and ground state.", "The gap in r²SCAN+U may be too narrow, but a U on Mo or W can also open a gap in a crystal that is really a metal.", "The magnetic orders were compared without spin–orbit coupling, which is strong on W, and can change which is lowest.", "r²SCAN+U can choose the wrong magnetic order, or give one to a crystal that really has none.", "A U can give moments to a compound with one d electron that really has none, as it does the metal SrVO₃, and VO₂, whose ions really pair."], "caution": "Some of these results are doubtful; see the notes after them.", "structure": {"cell": {"a": 7.655, "b": 7.488, "c": 7.416, "beta": 120.37}, "sites": [["W", "4a", 0, 0, 0], ["As", "4e", 0, 0.3862, 0.25], ["O", "4e", 0, 0.9478, 0.25], ["O", "8f", 0.0261, 0.259, 0.4499], ["O", "8f", 0.1996, 0.4749, 0.8403]], "relaxed_in": "r²SCAN+U (U = 3 eV on W)", "starting_structure": "a calculated one from the Alexandria database"}, "values": {"neel_temperature_K": null, "mean_field_temperature_K": null, "curie_weiss_temperature_K": -5.4, "model_keeps_the_order": false, "magnon_bandwidth_meV": null, "mean_spins_with_what_they_induce_μB": {"W": 1.0}, "chief_couplings": [{"pair": "W–W", "distance_Å": 3.71, "neighbours": 2, "spins": "opposed", "J_meV": 1.7}, {"pair": "W–W", "distance_Å": 5.3, "neighbours": 4, "spins": "opposed", "J_meV": -1.37}, {"pair": "W–W", "distance_Å": 5.35, "neighbours": 2, "spins": "parallel", "J_meV": 0.77}, {"pair": "W–W", "distance_Å": 6.61, "neighbours": 2, "spins": "opposed", "J_meV": -0.62}, {"pair": "W–W", "distance_Å": 7.41, "neighbours": 2, "spins": "parallel", "J_meV": 0.12}, {"pair": "W–W", "distance_Å": 7.41, "neighbours": 2, "spins": "parallel", "J_meV": 0.03}, {"pair": "W–W", "distance_Å": 7.41, "neighbours": 2, "spins": "parallel", "J_meV": 0.02}, {"pair": "W–W", "distance_Å": 7.49, "neighbours": 2, "spins": "parallel", "J_meV": 0.03}]}, "ground_state": {"method": "r²SCAN+U", "program": "dft", "energy_above_hull_meV_per_atom": 88, "magnetic_order": "antiferromagnetic"}, "notes_on_the_results": {"notes": ["Some of its fitted couplings may be false, so none of these values can be relied on.", "They are fitted to E = −Σ J e·e over pairs of unit vectors, so a positive J favours parallel spins. There are 10 couplings, out to 7.5 Å, which take in those of longer bonds. Of the couplings, 2 are too small to tell from none, and taken as none. The fit misses the energies by 0.01 meV per spin, where those energies span 7.6 meV per spin. One of the orders lies 0.53 meV per spin below the calculated order.", "All of one atom's couplings add up to: W +5.23 meV. In such a sum each counts as positive where it favours this order. In the model, parallel spins lie 3.3 meV per spin above this order, with the structure held.", "Cooled in UppASD, the model ends in a spiral or canted state, 0.96 meV per spin below this order. That gain is 26.8% of the cooled state's energy. In that state the W–W pairs at 3.71 Å that are opposed in this order have a mean cosine of +0.76, and the W–W pairs at 5.35 Å that are parallel in this order have a mean cosine of −0.14.", "In a classical Monte Carlo (UppASD) the cooled state orders at 16 K, against 27 K in mean field. Since that state isn't the collinear order that was calculated, neither of its temperatures is given as a value.", "The fit has strong couplings of opposite signs at about 5.3 Å. They may stand in for a longer bond that it lacks, in which case its ordering temperature and magnons may be far off."]}, "run_times": {"this_property": ["r²SCAN+U single point, 2 runs (14 atoms, 45 k-points, spin-polarised): 13 to 15 s each on 4 vCPUs (AMD EPYC).", "r²SCAN+U single point, 17 runs (28 atoms, spin-polarised): from 7 s (3×3×3 k-mesh) to 18 s (30 k-points) on 16 vCPUs (AMD EPYC), summing to 3.6 min.", "UppASD, classical Heisenberg Monte Carlo temperature scan with the model's ground state (2 spins and 18 couplings per cell, supercells of some thousands of spins): 28 s on 16 vCPUs (AMD EPYC).", "Together these used 67 vCPU-minutes."]}}